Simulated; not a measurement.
{"material": "Ir(111) on TiO₂(001) (brookite structure)", "family": "metal films on oxides and halides", "design": {"metal": "Ir(111)", "substrate": "brookite-TiO2(001)"}, "interface": "Ir(111) on TiO₂(001) (brookite structure)", "metal_structure": "fcc", "model": "A clean film on a clean face, at 0 K. It is strained to a common cell with at least six of its atoms to a layer, and never to a smaller one or a multiple of that, even where the two lattices match, so it usually meets the face at many different sites. The work of adhesion is the work to part them, or twice the metal's surface energy if that is less. The contact angle follows from it by the Young–Dupré equation.", "method": "r²SCAN+rVV10 with PAW at 450 eV, in the DFT code. The learned potential PET-MAD searched for the face's reconstruction and the film's placing, and DFT relaxed the lowest that it found, with the ceramic's lower half held and the film's outer layers rigid. There is no dipole correction. Each material's crystal and surface energy, and an insulator's band edges, were calculated once beforehand, and aren't among this design's timed runs.", "check_against_measurements": {"summary": "The work of adhesion was compared with published wetting, mostly read at second hand (Harding 1970, Ogino 1973, Li 1992, Gladkikh 2015, and others). Nearly all is of liquid drops, whose works were divided by 0.78, the median ratio of the liquids' measured tensions to the calculated surface energies. On 46 pairs, changes were 0.73 J/m² off, against 0.84 for predicting none, but changes of substrate alone were no better than predicting none, and Fe, Co and Ni on silica came out about 1 J/m² too low. So the least change is supported only for a change of metal. A single contact angle, fitted to all pairs, does better, at 0.60. Pairs that reacted in the laboratory were left out, though some are allowed here, such as Ti on MgO. The angle was not scored, and the height and the barrier are unchecked. Three pairs that were found later, on Y₂O₃ and BaTiO₃, were missed by 0.4 to 0.6 J/m², and leave those figures nearly as they are. Only 16 of the listed crystals were compared, so the rest are unchecked, as are films of Sb, Bi and compounds.", "properties": {"work of adhesion": {"bar": "missed, with an error in a change of 0.73 J/m² where at most 0.45 was allowed, and 73% of signs right where 80% were needed", "least_change_taken_as_resolved": "0.8 J/m²"}}, "failed": {"a work of adhesion's change between two substrates": "an error in a change of 0.68 J/m², against a bar of 0.45 and 0.60 for predicting no change"}}, "known_limit": "The work to part is the strained film's, while the metal's surface energy is the unstrained one. The contact angle, the cap on the work of adhesion and any interface energy therefore mix the two, and may be biased where the strain changes the film's area by over 5%, as it does in this cell. The size of that bias wasn't calculated.", "warnings": ["A barrier below about 1 eV may be no barrier at all, since r²SCAN's Fermi level stops near its own conduction edge, which lies up to 0.8 eV below HSE06's.", "There is no Hubbard U, and no spin unless the metal is a magnet, so electrons that pass to the oxide's cations are poorly described."], "work_of_adhesion_J_per_m2": 1.42, "work_to_part_J_per_m2": 1.42, "work_to_part_before_sides_relax_J_per_m2": 2.05, "work_to_part_by_PET_MAD_J_per_m2": 0.98, "contact_angle_degrees": 121, "metal_surface_energy_J_per_m2": 2.91, "ceramic_surface_energy_mean_of_both_faces_J_per_m2": 1.31, "first_layer_above_highest_ceramic_atom_angstrom": 2.07, "first_layer_to_nearest_ceramic_atom": {"Ir–O": {"least_angstrom": 2.06, "mean_angstrom": 2.6}, "Ir–Ti": {"least_angstrom": 2.73, "mean_angstrom": 3.02}}, "in_the_top_angstrom_of_a_cell_of_the_bare_face": "4 O and 2 Ti", "area_angstrom2": 47.0, "film_principal_strains": [-0.0237, -0.0556], "angle_as_laid_between_film_shortest_in_plane_bond_and_face_shortest_repeat_degrees": 0.0, "k_mesh": [5, 3, 1], "electron_barrier_with_HSE06_edges_eV": 1.0, "ceramic_HSE06_gap_on_its_mesh_eV": 3.87, "barrier_range_over_the_middle_atoms_eV": 0.41, "barrier_definition": "The bulk's HSE06 conduction edge, lined up on the electrostatic potential at the slab's middle atoms, less the slab's r²SCAN+rVV10 Fermi level. The range is the span of those atoms' line-ups. That span is between single sites of a thin, relaxed slab, and isn't the mean's error. In 173 test designs the innermost atoms alone moved the mean by at most about 0.25 eV.", "bulk_HSE06_and_r2SCAN_edges_seconds_on_16_CPUs": 169, "crystals": ["TiO₂ is indexed in Pbca, with a = 5.121 Å, b = 9.170 Å, c = 5.443 Å, as DFT relaxed it. It started from the Crystallography Open Database's entry 9009087, which PET-MAD relaxed first."], "structure_relaxed_by_PET_MAD": {"cell_angstrom": [[5.121, 0.0, 0.0], [0.0, 9.17, 0.0], [0.0, 0.0, 29.829]], "elements": ["O", "O", "O", "O", "Ti", "Ti", "Ti", "Ti", "O", "O", "O", "O", "O", "O", "O", "O", "Ti", "Ti", "Ti", "Ti", "O", "O", "O", "O", "O", "O", "O", "O", "Ti", "Ti", "Ti", "Ti", "O", "O", "O", "O", "O", "O", "O", "O", "Ti", "Ti", "Ti", "Ti", "O", "O", "O", "O", "Ir", "Ir", "Ir", "Ir", "Ir", "Ir", "Ir", "Ir", "Ir", "Ir", "Ir", "Ir", "Ir", "Ir", "Ir", "Ir", "Ir", "Ir", "Ir", "Ir", "Ir", "Ir", "Ir", "Ir", "Ir", "Ir", "Ir", "Ir", "Ir", "Ir", "Ir", "Ir"], "positions_angstrom": [[0.576, 4.658, 5.5], [1.985, 0.072, 5.5], [2.926, 6.68, 5.737], [4.757, 2.095, 5.736], [3.199, 1.218, 6.2], [4.484, 5.803, 6.2], [2.072, 7.882, 6.796], [0.49, 3.297, 6.796], [2.233, 2.518, 7.031], [0.328, 7.103, 7.031], [4.106, 4.498, 7.357], [3.577, 9.082, 7.356], [1.58, 4.518, 8.391], [0.981, 9.103, 8.391], [4.853, 2.433, 8.517], [2.829, 7.018, 8.518], [4.504, 8.009, 8.71], [3.178, 3.425, 8.71], [0.709, 1.182, 9.699], [1.852, 5.767, 9.699], [0.182, 6.699, 9.786], [2.379, 2.114, 9.786], [3.502, 4.675, 9.997], [4.18, 0.09, 9.997], [0.946, 4.68, 11.133], [1.615, 0.094, 11.132], [2.773, 6.713, 11.322], [4.908, 2.129, 11.321], [3.263, 1.18, 11.396], [4.418, 5.766, 11.396], [1.891, 7.997, 12.422], [0.668, 3.412, 12.421], [2.328, 2.441, 12.566], [0.231, 7.028, 12.565], [4.154, 4.491, 12.73], [3.527, 9.076, 12.731], [1.553, 4.481, 13.873], [1.008, 9.066, 13.87], [4.906, 2.469, 14.082], [2.775, 7.054, 14.084], [4.478, 7.976, 14.134], [3.203, 3.392, 14.133], [0.704, 1.236, 15.095], [1.858, 5.818, 15.099], [0.2, 6.706, 15.309], [2.362, 2.119, 15.312], [3.415, 4.634, 15.494], [4.275, 0.05, 15.498], [6.406, 9.005, 17.698], [5.147, 15.884, 17.398], [6.414, 13.588, 17.7], [5.124, 11.292, 17.718], [8.971, 9.006, 17.515], [7.696, 15.876, 17.717], [8.969, 13.593, 17.506], [7.673, 11.3, 17.402], [7.702, 9.812, 19.82], [6.408, 16.673, 19.91], [7.679, 14.386, 19.914], [6.399, 12.089, 19.914], [5.129, 9.801, 19.912], [8.984, 16.692, 19.837], [5.105, 14.397, 19.817], [8.944, 12.107, 19.831], [8.964, 10.576, 22.115], [7.684, 8.284, 22.115], [8.964, 15.161, 22.115], [7.684, 12.869, 22.115], [6.403, 10.576, 22.115], [5.123, 8.284, 22.115], [6.403, 15.161, 22.115], [5.123, 12.869, 22.115], [6.403, 9.048, 24.329], [5.123, 15.925, 24.329], [6.403, 13.633, 24.329], [5.123, 11.34, 24.329], [8.964, 9.048, 24.329], [7.684, 15.925, 24.329], [8.964, 13.633, 24.329], [7.684, 11.34, 24.329]]}, "structure_relaxed_by_DFT": {"cell_angstrom": [[5.121, 0.0, 0.0], [0.0, 9.17, 0.0], [0.0, 0.0, 29.829]], "elements": ["O", "O", "O", "O", "Ti", "Ti", "Ti", "Ti", "O", "O", "O", "O", "O", "O", "O", "O", "Ti", "Ti", "Ti", "Ti", "O", "O", "O", "O", "O", "O", "O", "O", "Ti", "Ti", "Ti", "Ti", "O", "O", "O", "O", "O", "O", "O", "O", "Ti", "Ti", "Ti", "Ti", "O", "O", "O", "O", "Ir", "Ir", "Ir", "Ir", "Ir", "Ir", "Ir", "Ir", "Ir", "Ir", "Ir", "Ir", "Ir", "Ir", "Ir", "Ir", "Ir", "Ir", "Ir", "Ir", "Ir", "Ir", "Ir", "Ir", "Ir", "Ir", "Ir", "Ir", "Ir", "Ir", "Ir", "Ir"], "positions_angstrom": [[0.576, 4.658, 5.5], [1.985, 0.072, 5.5], [2.926, 6.68, 5.737], [4.757, 2.095, 5.736], [3.199, 1.218, 6.2], [4.484, 5.803, 6.2], [2.072, 7.882, 6.796], [0.49, 3.297, 6.796], [2.233, 2.518, 7.031], [0.328, 7.103, 7.031], [4.106, 4.498, 7.357], [3.577, 9.082, 7.356], [1.58, 4.518, 8.391], [0.981, 9.103, 8.391], [4.853, 2.433, 8.517], [2.829, 7.018, 8.518], [4.504, 8.009, 8.71], [3.178, 3.425, 8.71], [0.709, 1.182, 9.699], [1.852, 5.767, 9.699], [0.182, 6.699, 9.786], [2.379, 2.114, 9.786], [3.502, 4.675, 9.997], [4.18, 0.09, 9.997], [0.954, 4.687, 11.12], [1.607, 0.102, 11.121], [2.765, 6.718, 11.304], [4.917, 2.133, 11.304], [3.273, 1.183, 11.412], [4.409, 5.768, 11.412], [1.877, 8.001, 12.421], [0.685, 3.416, 12.421], [2.339, 2.44, 12.536], [0.222, 7.024, 12.536], [4.147, 4.484, 12.711], [3.535, 9.069, 12.711], [1.545, 4.448, 13.876], [1.016, 9.032, 13.876], [4.903, 2.442, 14.029], [2.78, 7.027, 14.029], [4.458, 7.952, 14.139], [3.225, 3.368, 14.139], [0.698, 1.227, 15.083], [1.863, 5.812, 15.083], [0.213, 6.726, 15.306], [2.348, 2.142, 15.305], [3.504, 4.663, 15.414], [4.178, 0.078, 15.414], [6.417, 9.064, 17.535], [5.124, 15.949, 17.424], [6.386, 13.649, 17.535], [5.121, 11.365, 17.536], [8.976, 9.067, 17.44], [7.681, 15.95, 17.536], [8.948, 13.652, 17.441], [7.678, 11.364, 17.421], [7.688, 9.845, 19.714], [6.404, 16.72, 19.752], [7.676, 14.43, 19.728], [6.4, 12.135, 19.752], [5.127, 9.846, 19.728], [8.974, 16.723, 19.706], [5.116, 14.43, 19.715], [8.952, 12.138, 19.707], [8.962, 10.624, 21.978], [7.682, 8.332, 21.978], [8.962, 15.209, 21.978], [7.682, 12.916, 21.978], [6.402, 10.624, 21.978], [5.122, 8.332, 21.978], [6.402, 15.209, 21.978], [5.122, 12.916, 21.978], [6.402, 9.096, 24.192], [5.122, 15.973, 24.192], [6.402, 13.68, 24.192], [5.122, 11.388, 24.192], [8.962, 9.096, 24.192], [7.682, 15.973, 24.192], [8.962, 13.68, 24.192], [7.682, 11.388, 24.192]]}, "run_times": ["search of a film's placings with PET-MAD (80 atoms): 162 s on 16 vCPUs (AMD EPYC).", "r²SCAN+rVV10 relaxation of a slab, 5 runs (32 to 80 atoms): 44 to 257 s each on 16 vCPUs (AMD EPYC, Intel Xeon).", "r²SCAN+rVV10 levels of a slab (80 atoms): 43 s on 16 vCPUs (AMD EPYC)."]}